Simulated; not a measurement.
{"series": "The ions of TaF₃₋ₙ(NH2)ₙ, in the gas", "what_changes": "the number of F ligands that NH2 replaces, n", "about": "These values are gathered from the members' own records, and the series may have further members that aren't given here. A pair of members is compared in the methods that have both. The methods disagree on it if two put it in opposite orders, each by more than any stated margin, and it's otherwise too close to tell if one is within that margin. Signs are counted likewise. A percentage is null where the mean size is within the margin. Agreement between methods doesn't show that they're right.", "quantities": [{"quantity": "the vertical ionisation energy, in eV", "methods_and_checks": ["Single points in PySCF, in a triple-zeta basis with diffuse functions (quadruple zeta for CCSD(T)), on ωB97X-D3(BJ) structures, with a shared spin–orbit shift and, unless the value is vertical, zero-point energy. A member may never have been made. The check that follows covers only the members that are marked as within it. On 24 measured vertical ionisation energies of transition metals' compounds (d⁰ and d¹⁰ halides and oxides, metallocenes and two carbonyls), ωB97M-V is off by a mean of 0.22 eV (2.3%), which passes the limit of 5% that was set beforehand, as do its trends."], "members": [{"member": "TaF3", "ωB97M-V": 8.4, "PBE0-D3(BJ)": 8.23, "r²SCAN-D4": 8.09, "B2GP-PLYP-D3(BJ)": 8.29, "CCSD(T)": 8.35}, {"member": "TaF2(NH2)", "ωB97M-V": 7.28, "PBE0-D3(BJ)": 7.1, "r²SCAN-D4": 6.97, "B2GP-PLYP-D3(BJ)": 7.17, "CCSD(T)": 7.24}, {"member": "Ta(NH2)3", "ωB97M-V": 5.89, "PBE0-D3(BJ)": 5.72, "r²SCAN-D4": 5.61, "B2GP-PLYP-D3(BJ)": 5.82, "CCSD(T)": 5.92}], "agreement": {"margin": 0.05, "all methods": {"on_each_member's_sign": {"agree": 3, "disagree": 0}, "on_each_pair's_order": {"agree": 3, "disagree": 0}}, "PBE0-D3(BJ) against ωB97M-V": {"on_each_member's_sign": {"agree": 3, "disagree": 0}, "on_each_pair's_order": {"agree": 3, "disagree": 0}, "mean_difference": -0.173, "mean_absolute_difference_as_percent_of_the_mean_size": 2.4, "mean_absolute_difference_in_changes_between_members_as_percent_of_their_mean_size": 0.4}, "r²SCAN-D4 against ωB97M-V": {"on_each_member's_sign": {"agree": 3, "disagree": 0}, "on_each_pair's_order": {"agree": 3, "disagree": 0}, "mean_difference": -0.3, "mean_absolute_difference_as_percent_of_the_mean_size": 4.2, "mean_absolute_difference_in_changes_between_members_as_percent_of_their_mean_size": 1.2}, "B2GP-PLYP-D3(BJ) against ωB97M-V": {"on_each_member's_sign": {"agree": 3, "disagree": 0}, "on_each_pair's_order": {"agree": 3, "disagree": 0}, "mean_difference": -0.0967, "mean_absolute_difference_as_percent_of_the_mean_size": 1.3, "mean_absolute_difference_in_changes_between_members_as_percent_of_their_mean_size": 1.6}, "CCSD(T) against ωB97M-V": {"on_each_member's_sign": {"agree": 3, "disagree": 0}, "on_each_pair's_order": {"agree": 3, "disagree": 0}, "mean_difference": -0.02, "mean_absolute_difference_as_percent_of_the_mean_size": 0.6, "mean_absolute_difference_in_changes_between_members_as_percent_of_their_mean_size": 3.2}}}, {"quantity": "the adiabatic ionisation energy, in eV", "methods_and_checks": ["Single points in PySCF, in a triple-zeta basis with diffuse functions (quadruple zeta for CCSD(T)), on ωB97X-D3(BJ) structures, with a shared spin–orbit shift and, unless the value is vertical, zero-point energy. A member may never have been made. Each ion has the lowest form that any start reached. Other isomers weren't searched for, and may lie lower. The check that follows covers only the members that are marked as within it. On 23 measured adiabatic ionisation energies of transition metals' compounds (small oxides, carbonyls, Cp compounds and three monofluorides), ωB97M-V is off by a mean of 0.22 eV (2.9%), which passes the limit of 5% that was set beforehand, as do its trends."], "members": [{"member": "TaF3", "ωB97M-V": 8.29, "PBE0-D3(BJ)": 8.1, "r²SCAN-D4": 7.97, "B2GP-PLYP-D3(BJ)": 8.19, "CCSD(T)": 8.27}, {"member": "TaF2(NH2)", "ωB97M-V": 7.2, "PBE0-D3(BJ)": 7.01, "r²SCAN-D4": 6.88, "B2GP-PLYP-D3(BJ)": 7.1, "CCSD(T)": 7.19}, {"member": "Ta(NH2)3", "ωB97M-V": 5.64, "PBE0-D3(BJ)": 5.44, "r²SCAN-D4": 5.33, "B2GP-PLYP-D3(BJ)": 5.58, "CCSD(T)": 5.69}], "agreement": {"margin": 0.05, "all methods": {"on_each_member's_sign": {"agree": 3, "disagree": 0}, "on_each_pair's_order": {"agree": 3, "disagree": 0}}, "PBE0-D3(BJ) against ωB97M-V": {"on_each_member's_sign": {"agree": 3, "disagree": 0}, "on_each_pair's_order": {"agree": 3, "disagree": 0}, "mean_difference": -0.193, "mean_absolute_difference_as_percent_of_the_mean_size": 2.7, "mean_absolute_difference_in_changes_between_members_as_percent_of_their_mean_size": 0.4}, "r²SCAN-D4 against ωB97M-V": {"on_each_member's_sign": {"agree": 3, "disagree": 0}, "on_each_pair's_order": {"agree": 3, "disagree": 0}, "mean_difference": -0.317, "mean_absolute_difference_as_percent_of_the_mean_size": 4.5, "mean_absolute_difference_in_changes_between_members_as_percent_of_their_mean_size": 0.4}, "B2GP-PLYP-D3(BJ) against ωB97M-V": {"on_each_member's_sign": {"agree": 3, "disagree": 0}, "on_each_pair's_order": {"agree": 3, "disagree": 0}, "mean_difference": -0.0867, "mean_absolute_difference_as_percent_of_the_mean_size": 1.2, "mean_absolute_difference_in_changes_between_members_as_percent_of_their_mean_size": 1.5}, "CCSD(T) against ωB97M-V": {"on_each_member's_sign": {"agree": 3, "disagree": 0}, "on_each_pair's_order": {"agree": 3, "disagree": 0}, "mean_difference": 0.00667, "mean_absolute_difference_as_percent_of_the_mean_size": 0.4, "mean_absolute_difference_in_changes_between_members_as_percent_of_their_mean_size": 2.6}}}, {"quantity": "the adiabatic electron affinity, in eV", "methods_and_checks": ["Single points in PySCF, in a triple-zeta basis with diffuse functions (quadruple zeta for CCSD(T)), on ωB97X-D3(BJ) structures, with a shared spin–orbit shift and, unless the value is vertical, zero-point energy. A member may never have been made. Each ion has the lowest form that any start reached. Other isomers weren't searched for, and may lie lower. The check that follows covers only the members that are marked as within it. On 36 measured adiabatic electron affinities of transition metals' compounds (mostly oxides and carbonyls, with only two halides), ωB97M-V is off by a mean of 0.20 eV (9.8%), which passes the limit of 12% that was set beforehand, as do its trends."], "members": [{"member": "TaF3", "ωB97M-V": 0.69, "PBE0-D3(BJ)": 0.75, "r²SCAN-D4": 0.76, "B2GP-PLYP-D3(BJ)": 0.73, "CCSD(T)": 0.76}, {"member": "TaF2(NH2)", "ωB97M-V": 0.52, "PBE0-D3(BJ)": 0.61, "r²SCAN-D4": 0.61, "B2GP-PLYP-D3(BJ)": 0.59, "CCSD(T)": 0.65}, {"member": "Ta(NH2)3", "note": "In ωB97M-V the anion lies above the neutral and a free electron, so it's at best metastable. Ta(NH2)3⁻ holds its electron so weakly that more diffuse functions might bind it markedly more. In the reference determinant of CCSD(T), Ta(NH2)3⁻ is a mixture of spins (⟨S²⟩ is 1.12, against 0.75 for a pure doublet), which makes CCSD(T) and B2GP-PLYP-D3(BJ) less sure.", "ωB97M-V": -0.11, "PBE0-D3(BJ)": 0.04, "r²SCAN-D4": 0.05, "B2GP-PLYP-D3(BJ)": -0.19, "CCSD(T)": 0.05}], "agreement": {"margin": 0.05, "all methods": {"on_each_member's_sign": {"agree": 2, "disagree": 0, "too_close_to_tell": 1}, "on_each_pair's_order": {"agree": 3, "disagree": 0}}, "PBE0-D3(BJ) against ωB97M-V": {"on_each_member's_sign": {"agree": 2, "disagree": 0, "too_close_to_tell": 1}, "on_each_pair's_order": {"agree": 3, "disagree": 0}, "mean_difference": 0.1, "mean_absolute_difference_as_percent_of_the_mean_size": 22.7, "mean_absolute_difference_in_changes_between_members_as_percent_of_their_mean_size": 11.2}, "r²SCAN-D4 against ωB97M-V": {"on_each_member's_sign": {"agree": 2, "disagree": 0, "too_close_to_tell": 1}, "on_each_pair's_order": {"agree": 3, "disagree": 0}, "mean_difference": 0.107, "mean_absolute_difference_as_percent_of_the_mean_size": 24.2, "mean_absolute_difference_in_changes_between_members_as_percent_of_their_mean_size": 11.2}, "B2GP-PLYP-D3(BJ) against ωB97M-V": {"on_each_member's_sign": {"agree": 3, "disagree": 0}, "on_each_pair's_order": {"agree": 3, "disagree": 0}, "mean_difference": 0.01, "mean_absolute_difference_as_percent_of_the_mean_size": 14.4, "mean_absolute_difference_in_changes_between_members_as_percent_of_their_mean_size": 18.7}, "CCSD(T) against ωB97M-V": {"on_each_member's_sign": {"agree": 2, "disagree": 0, "too_close_to_tell": 1}, "on_each_pair's_order": {"agree": 3, "disagree": 0}, "mean_difference": 0.12, "mean_absolute_difference_as_percent_of_the_mean_size": 27.3, "mean_absolute_difference_in_changes_between_members_as_percent_of_their_mean_size": 11.2}}}, {"quantity": "the peak of the total cross section for ionisation by electrons, in Å²", "methods_and_checks": ["The binary-encounter-Bethe (BEB) model, on PySCF's Hartree–Fock orbitals with its threshold moved to DFT's ionisation energy, or on G₀W₀'s levels from ωB97X-D3(BJ). Both have core potentials beyond Ne. On 1 measured peak cross section of a transition metal's compound, BEB on Hartree–Fock's levels is off by 0.30 Å² (2.0%), but that is too few to judge."], "members": [{"member": "TaF3", "BEB on Hartree–Fock's levels": 6.88, "BEB on G₀W₀'s levels": 8.19}, {"member": "TaF2(NH2)", "BEB on Hartree–Fock's levels": 8.91, "BEB on G₀W₀'s levels": 10.4}, {"member": "Ta(NH2)3", "BEB on Hartree–Fock's levels": 13.9, "BEB on G₀W₀'s levels": 15.9}], "agreement": {"BEB on G₀W₀'s levels against BEB on Hartree–Fock's levels": {"on_each_member's_sign": {"agree": 3, "disagree": 0}, "on_each_pair's_order": {"agree": 3, "disagree": 0}, "mean_difference": 1.6, "mean_absolute_difference_as_percent_of_the_mean_size": 16.2, "mean_absolute_difference_in_changes_between_members_as_percent_of_their_mean_size": 9.8}}}, {"quantity": "the mean static electronic polarisability, in Å³", "methods_and_checks": ["ωB97M-V without its VV10 term, in PySCF, with all electrons in x2c-TZVPPall and diffuse functions. The polarisability is the electronic part alone, from the dipole in small static fields. The check that follows covers only the members that are marked as within it. On 16 measured polarisabilities (of hydrides, halides, three metallocenes and OsO4), ωB97M-V is off by a mean of 0.31 Å³ (3.6%), which passes the limit of 6% that was set beforehand, as do its trends."], "members": [{"member": "TaF3", "ωB97M-V": 7.23}, {"member": "TaF2(NH2)", "ωB97M-V": 9.27}, {"member": "Ta(NH2)3", "ωB97M-V": 13.5}]}]}